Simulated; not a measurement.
{"formula": "Ta6Mn5Co", "space_group": "Immm", "property": "electric field gradients and quadrupole couplings", "method": {"name": "r²SCAN", "program": "dft", "known_error": "In our tests on 74 crystals, none a known magnet or with a U, 83 quadrupole couplings lay typically 10% from the measured ones, but small ones can be far off, and in four salts with nearly degenerate d orbitals Fe's Mössbauer splittings were mostly 1.6 to 3 times too large."}, "notes": ["The gradients are for atoms at rest. Vzz is the tensor's principal value of largest size. A coupling is the size of eQVzz/h, for the isotope's tabulated quadrupole moment Q (Stone, IAEA, INDC(NDS)-0833, 2021). A site's number counts its element's sites in the structure's order.", "Spin–orbit coupling is left out, which can move the gradients at and beside Ta. In our tests it moved some heavy elements' by next to nothing, and Bi's in Bi₂Se₃ by over half.", "The gradients are those of the magnetic state, whose order, uneven filling of the orbitals or slight distortion can give a site a gradient or an asymmetry that the structure's symmetry forbids. Where it makes a site's atoms differ, the largest is given. An NQR line leaves out the hyperfine field of that order, which would split it.", "The remaining notes are on the crystal's structure and ground state.", "r²SCAN puts the magnetic metals Cr, Fe and Co too low in energy beside many of their compounds, so one that has been made can seem unstable, most of all where that element is among its competing phases.", "r²SCAN can give a metal moments that are too large, or that the real one lacks, and can choose the wrong order."], "caution": "Some of these results are doubtful; see the notes after them.", "values": {"sites": {"Ta1": {"Vzz_1e21_V_per_m2": 4.26, "asymmetry": 0.44, "isotope": "181Ta", "quadrupole_coupling_size_MHz": 327, "highest_NQR_line_MHz": 68.6}, "Ta2": {"Vzz_1e21_V_per_m2": 2.62, "asymmetry": 0.58, "isotope": "181Ta", "quadrupole_coupling_size_MHz": 201, "highest_NQR_line_MHz": 41.5}, "Mn1": {"Vzz_1e21_V_per_m2": 0.7, "asymmetry": 0.09, "isotope": "55Mn", "quadrupole_coupling_size_MHz": 5.56, "highest_NQR_line_MHz": 1.66}, "Mn2": {"Vzz_1e21_V_per_m2": -0.09, "asymmetry": 0.84, "isotope": "55Mn", "quadrupole_coupling_size_MHz": 0.73, "highest_NQR_line_MHz": 0.198}, "Mn3": {"Vzz_1e21_V_per_m2": 0.18, "asymmetry": 0.48, "isotope": "55Mn", "quadrupole_coupling_size_MHz": 1.4, "highest_NQR_line_MHz": 0.404}, "Co": {"Vzz_1e21_V_per_m2": 0.68, "asymmetry": 0.13, "Vzz_axis": "along b", "isotope": "59Co", "quadrupole_coupling_size_MHz": 6.89, "highest_NQR_line_MHz": 1.47}}}, "structure": {"cell": {"a": 4.313, "b": 6.096, "c": 12.937}, "sites": [["Ta", "4g", 0, 0.2485, 0], ["Ta", "8l", 0, 0.2505, 0.3328], ["Mn", "2b", 0, 0.5, 0.5], ["Mn", "4i", 0, 0, 0.1669], ["Mn", "4j", 0.5, 0, 0.3339], ["Co", "2c", 0.5, 0.5, 0]], "relaxed_in": "r²SCAN", "starting_structure": "a calculated one from the Alexandria database"}, "ground_state": {"method": "r²SCAN", "program": "dft", "energy_above_hull_meV_per_atom": 17, "magnetic_order": "ferromagnetic", "kind_of_order_is_decided_in_this_method": false}, "notes_on_the_results": {"notes": ["By Löwdin's projections, Co's d orbitals hold 7.71 electrons, and dxy + dx²−y² − (dxz + dyz)/2 − dz² is +0.01, with z along the axis of Vzz. These counts move charge from anions to cations, so they compare only between sites with like neighbours, and to about 0.03 electron. A positive imbalance makes Vzz more positive, but uneven p orbitals, which aren't counted, often outweigh it.", "At Ta1, Ta2, Mn1, Mn2 and Mn3, a coarser mesh of k-points may change the gradient by up to a quarter, or by 0.04 × 10²¹ V/m² where it is small.", "Where the asymmetry is near 1, Vzz's sign and axis say little.", "The remaining notes are on the crystal's structure and ground state.", "The magnetic order is undecided, since the lowest states are too close to rank with confidence."]}, "run_times": {"this_property": ["r²SCAN single point with electric field gradients, 2 runs (12 atoms, spin-polarised): 43 s (540 k-points) and 69 s (1,125 k-points) on 16 vCPUs (AMD EPYC).", "r²SCAN single point (12 atoms, 540 k-points, spin-polarised): 57 s on 16 vCPUs (AMD EPYC).", "Together these used 45 vCPU-minutes."]}}